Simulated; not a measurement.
{"formula": "Pd6CuSb", "space_group": "P4/mmm", "property": "plasma frequency and Fermi velocity", "method": {"name": "r²SCAN", "program": "The DFT code and BoltzTraP2 26.3.1", "known_error": "In our tests on 28 metals, its plasma frequencies missed the measured ones by 13% in the median and were mostly too high, most of all in the magnets Fe and FeSn, at 1.7 and 2.6 times the measured."}, "notes": ["BoltzTraP2 interpolated the bands from 999 irreducible k-points. The sums over the Fermi surface are at 300 K, without spin–orbit coupling. The plasma frequency is Drude's, unscreened. All electrons are taken to have one mean free path λ, which isn't calculated. Correlations that make electrons heavier are left out."], "values": {"plasma_frequency_eV": 3.92, "rms_fermi_velocity_1e5_m_per_s": 3.76, "resistivity_times_mean_free_path_1e-16_ohm_m2": 13.4, "lowest_plasma_frequency_eV": 3.62, "highest_plasma_frequency_eV": 4.46, "resistivity_times_mean_free_path_along_best_axis_1e-16_ohm_m2": 9.97, "resistivity_times_mean_free_path_along_worst_axis_1e-16_ohm_m2": 16.1}, "structure": {"cell": {"a": 4.022, "c": 7.507}, "sites": [["Pd", "1a", 0, 0, 0], ["Pd", "1b", 0, 0, 0.5], ["Pd", "4i", 0, 0.5, 0.2416], ["Cu", "1c", 0.5, 0.5, 0], ["Sb", "1d", 0.5, 0.5, 0.5]], "relaxed_in": "r²SCAN", "starting_structure": "a calculated one from the Alexandria database"}, "ground_state": {"method": "r²SCAN", "program": "dft", "energy_above_hull_meV_per_atom": 50, "magnetic_order": "none"}, "notes_on_the_results": {"notes": ["The plasma frequency is 3.62 eV in the ab plane and 4.46 along c, with a root mean square of 3.92. On their own k-mesh, these sums have 0.63 states per eV and atom at the Fermi level.", "The resistivity times λ is 16.1 × 10⁻¹⁶ Ω m² in the ab plane and 9.97 along c, with a harmonic mean of 13.4.", "The remaining notes are on the crystal's structure and ground state.", "Another structure of this formula, one from Alexandria in space group C2/m, lies 32 meV per atom below the crystal."]}, "run_times": {"this_property": ["r²SCAN single point with band energies, 2 runs (8 atoms, 384 k-points): 20 s (bands at 72 k-points) and 34 s (bands at 160 k-points) on 4 vCPUs (Intel Xeon).", "r²SCAN single point with band energies, 5 runs (8 atoms, 384 k-points): from 8 s to 37 s (both of those: bands at 320 k-points) on 16 vCPUs, summing to 1.8 min.", "BoltzTraP2, band interpolation and Boltzmann transport, 4 runs (8 atoms, 7 bands): from 6 s (72 irreducible k-points) to 10 s (999 irreducible k-points) on 4 vCPUs (Intel Xeon), summing to 28 s.", "Together these used 33 vCPU-minutes."]}}